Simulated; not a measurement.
{"formula": "Hg3AsS4Br", "space_group": "P6_3mc", "property": "an insulator's gap by GW with its levels iterated, and r²SCAN's screening held", "method": {"name": "evGW₀, starting from the crystal as relaxed in r²SCAN", "program": "VASP 6.6.1; our DFT code", "as_run": ["evGW₀, by VASP on top of our DFT code's G₀W₀, on the structure that r²SCAN relaxed in our DFT code, without spin–orbit coupling or phonons. The levels in G are iterated, while the orbitals and the screening stay r²SCAN's."], "by_quantity": ["band gap, least direct gap: evGW₀"], "in_general": "The quasiparticle levels are put back into the Green's function until they reproduce themselves, while the orbitals and the screening stay r²SCAN's. That suits s and p semiconductors, and fails where r²SCAN's bands are poor. Spin–orbit coupling and phonons are left out. On nine simple solids it missed measured gaps, with phonons' effect removed, by 0.1 eV on average and 0.4 at worst. Our DFT code calculates the first step and VASP the further cycles. Our own scripts extrapolate the first step in plane waves and k-points, add the cycles' change, and interpolate onto denser bands."}, "notes": ["evGW₀, by VASP on top of our DFT code's G₀W₀, on the structure that r²SCAN relaxed in our DFT code, without spin–orbit coupling or phonons. The levels in G are iterated, while the orbitals and the screening stay r²SCAN's.", "Convergence: the first step is our DFT code's, extrapolated in its k-mesh and basis, with a remainder that is fitted to higher cutoffs in small cells. What the cycles add to it is VASP's, on 4 k-points with the screening cut off at 100 eV. The numerical error is about ±0.11 eV, its largest part from the cycles' k-mesh."], "structure": {"cell": {"a": 7.505, "c": 9.626}, "sites": [["Hg", "6c", 0.496, 0.504, 0], ["As", "2a", 0, 0, 0.0128], ["S", "2b", "1/3", "2/3", 0.1328], ["S", "6c", 0.1492, 0.8508, 0.3874], ["Br", "2b", "1/3", "2/3", 0.7174]], "relaxed_in": "r²SCAN", "starting_structure": "a measured one from the Crystallography Open Database"}, "values": {"band_gap_by_evGW₀_in_eV": 2.78, "least_direct_gap_by_evGW₀_in_eV": 3.05}, "notes_on_the_results": {"notes": ["Band gap by evGW₀: 2.78 eV, indirect, from M to Γ. The least direct gap is 3.05 eV, at Γ.", "Between the two edge states r²SCAN gives a gap of 1.80 eV, one step of GW from it gives 2.65 and evGW₀ gives 2.78.", "One step keeps only the share Z of the correction, 0.75 at the top and 0.79 at the bottom, and iterating the levels restores part of the rest.", "Spin–orbit coupling changes r²SCAN's gap by under 0.02 eV, which isn't included."], "on_the_method": {"caveats": ["The numerical error is about ±0.11 eV, its largest part from the cycles' k-mesh."], "uncertainty_of_the_calculation": {"band gap": "0.11 eV"}}}, "run_times": {"this_calculation": ["Our DFT code, G₀W₀@r²SCAN quasiparticle energies with their ground state, 3 runs (18 atoms): from 18 s (1 k-point, 1,172 bands, 100 eV screening cutoff) to 62 s (2×2×2 k-mesh, 1,172 bands, 100 eV screening cutoff) on 4 vCPUs (AMD EPYC), summing to 1.8 min.", "Our DFT code, G₀W₀@r²SCAN quasiparticle energies with their ground state, 2 runs (18 atoms): 13 s (1 k-point, 2,376 bands, 165 eV screening cutoff) and 84 s (18 k-points, 1,172 bands, 100 eV screening cutoff) on 16 vCPUs (AMD EPYC).", "Our DFT code, G₀W₀@r²SCAN quasiparticle energies with their ground state (18 atoms, 1 k-point, 4,586 bands, 260 eV screening cutoff): 50 s on 60 vCPUs (AMD EPYC).", "Our DFT code, r²SCAN single point with band energies, 2 runs (18 atoms, 3×3×3 k-mesh, bands at 4 k-points): 15 to 30 s each on 4 vCPUs (AMD EPYC).", "Our DFT code, r²SCAN+SOC single point with band energies (18 atoms, 3×3×3 k-mesh, with a search for the band edges over many further k-points): 83 s on 16 vCPUs (Intel Xeon)."]}}